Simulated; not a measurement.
{"property": "migration barrier of a dopant or an impurity", "host": "CdTe", "host_structure": "zinc-blende", "guest": "Fe", "defect": "interstitial Fe", "charge": 1, "unpaired_electrons": 3, "choice_of_charge": "A rough first look in r²SCAN tried the charges +3, +2, +1 and 0. This one was taken as the lowest of those over part of the gap. It needn't be the stable one at a given Fermi level.", "definition": "The highest point of the lowest path that was found on which the guest can travel without end in at least one direction, counted from the defect's lowest form (a form is a relaxed local minimum), at a fixed charge and spin. As for diffusion in equilibrium, the path needn't pass through that form, though a guest that starts there has to get out of it first. The guest may take a host atom's site while that atom stays beside it (within 3.3 Å for the lowest form, unless the path has a lower one, and about 4.7 Å on the way, or 0.3 Å more in the larger cell). It leaves out the energy to form the defect, and any trapping at others.", "method": "Plane-wave PAW DFT in our DFT code, on the host's r²SCAN lattice, with the supercell fixed and all atoms free. Forms were relaxed from many starts and joined by climbing-image elastic bands, in r²SCAN at 420 eV, in 64 sites with 2×2×2 k-points. The search then went on from its low forms and hops in 128 sites with one mean-value k-point. In all it took 60 relaxations and 21 bands in r²SCAN. r²SCAN's barrier is from single points on the deciding structures, at 520 eV with 2×2×2 k-points. HSE06's adds to each of those the change from r²SCAN to HSE06 in the 64-site cell, where both relaxed the forms and the bands. HSE06 had no search of its own. The number of unpaired electrons was held, and a path on which it changes could be lower. A charged cell has a uniform background, and no correction, which would nearly cancel in a barrier. There is no zero-point, thermal, spin–orbit or added dispersion term.", "known_errors": "Against measured barriers of interstitials, r²SCAN missed 13 in covalent semiconductors, mostly silicon, by 0.11 eV on average (at worst 0.75 too low); 5 of H, Li and He in TiO₂, SnO₂ and In₂O₃ by 0.42 eV on average (at worst 1.15 too low); and 10 loosely measured ones, most in nitrides, by 0.43 eV on average (at worst 1.15 too low). HSE06 did about as well. None was of a halogen or in HfO₂, ZrO₂ or Al₂O₃, and a measured barrier can include trapping or be along a harder direction. The search can miss a lower form or path. A second one, with other random starts and twice the effort, moved 3 of 97 barriers by over 0.1 eV. VASP, on the same structures, came within 0.02 eV of 18 r²SCAN barriers of closed-shell defects in hosts with a gap, on average, and 0.11 at worst.", "doubts": ["Some of these results are doubtful; see the notes after them."], "migration_barrier_eV": {"r2SCAN": 0.3, "HSE06": null}, "r2SCAN_barrier_is_for_travel": "in all three dimensions, to within about 0.05 eV", "why_null": {"HSE06": "The runs for its lowest form or its highest saddle gave no result."}, "directions": {"about": "These are r²SCAN's as relaxed, and those by extent count from form A. Directions and planes are in the conventional cell, and stand for their equivalents, which together may span more dimensions than one path does. All but the lowest had a lighter search, and so are upper bounds.", "r2SCAN_barriers_by_extent_of_travel_eV": {"in all three dimensions": 0.31}}, "path": {"about": "Structures and energies here are r²SCAN's as relaxed, before the final single points, and energies count from form A. A letter stands for all of a form's copies by symmetry, and a hop may be taken either way. Up to five of the lowest forms are listed, with those on the path. Other atoms than those named may lie well off their sites.", "forms": {"A": {"r2SCAN_energy_eV": 0.0, "is": "Fe between the sites. Nearest to the guest are 3 Te at 2.69 to 2.71 Å and 3 Cd at 2.89 to 2.90 Å."}, "B": {"r2SCAN_energy_eV": 0.03, "is": "Fe between the sites. Nearest to the guest are 2 Te at 2.61 to 2.62 Å, 1 Cd at 2.69 Å and 1 Te at 2.95 Å."}, "C": {"r2SCAN_energy_eV": 0.2, "is": "Fe on a site of Cd, with a displaced Cd atom 2.7 Å from it. Nearest to the guest are 1 Cd at 2.68 Å and 4 Te at 2.71 to 2.72 Å."}, "D": {"r2SCAN_energy_eV": 0.24, "is": "Fe between the sites. Nearest to the guest are 1 Cd at 2.54 Å and 3 Te at 2.68 to 2.74 Å."}}, "hops": [{"hop": 1, "between": ["A", "A"], "largest_moves": "Fe by 2.9 Å", "r2SCAN_energies_along_it_eV": [0.0, 0.03, 0.31, 0.31, 0.31, 0.18, 0.02], "is_the_highest": true, "its_moments_or_occupations_change_on_the_way": true}, {"hop": 2, "between": ["A", "B"], "largest_moves": "Fe by 0.6 Å", "r2SCAN_energies_along_it_eV": [0.0, 0.01, 0.03, 0.04, 0.04]}, {"hop": 3, "between": ["B", "B"], "largest_moves": "Fe by 0.6 Å", "r2SCAN_energies_along_it_eV": [0.03, 0.03, 0.03, 0.04, 0.04]}], "a_sequence_of_hops_that_repeats": [1, 2, 3, 2], "at_the_highest_saddle": "Nearest to the guest are 1 Te at 2.66 Å, 2 Cd at 2.77 to 2.87 Å, 3 Te at 3.09 to 3.27 Å and 2 Cd at 3.15 to 3.30 Å."}, "r2SCAN_as_relaxed_by_sites_in_the_supercell_eV": {"64": 0.3, "128": 0.31, "64, for the larger cell's form and saddle": 0.31}, "structures": {"about": "The cells are the host's r²SCAN ones. The atoms are those within 4.5 Å of the guest, in Å from it, as r²SCAN relaxed them. The saddle needn't lie beside the lowest form.", "space_group": "F-43m (216)", "conventional_cell_ang": [[6.557, 0.0, 0.0], [0.0, 6.557, 0.0], [0.0, 0.0, 6.557]], "supercell_ang": [[0.0, 13.115, 13.115], [13.115, 0.0, 13.115], [13.115, 13.115, 0.0]], "lowest_form": ["Fe 0.00 0.00 0.00", "Te -0.97 -0.98 2.31", "Te -0.97 2.31 -0.99", "Te 2.31 -0.99 -0.99", "Cd -2.76 0.61 0.61", "Cd 0.63 -2.77 0.61", "Cd 0.63 0.61 -2.77", "Te 2.27 2.26 2.26", "Cd 0.68 0.67 3.98", "Cd 0.68 3.98 0.67", "Cd 3.99 0.66 0.66"], "highest_saddle": ["Fe 0.00 0.00 0.00", "Te -0.16 -2.66 0.02", "Cd 1.67 -1.21 1.86", "Cd -1.96 -1.15 -1.75", "Te 3.04 0.53 0.01", "Cd 1.47 2.27 -1.63", "Te -0.17 0.54 -3.21", "Te -0.17 0.53 3.22", "Cd -1.81 2.23 1.62", "Te -3.44 0.54 0.01", "Te -0.18 3.88 0.01"]}, "notes_on_the_results": {"doubts": ["The search reached its limit of time before it had tried every likely hop, so a lower path is likelier than usual."]}, "warnings_in_any_run_including_those_set_aside": {"cutoff_below_recommended": "The cutoff of 420 eV is below the recommended 500 eV.", "changed_orbitals": "An atom's p, d or f electrons moved to other orbitals or atoms between two SCF runs.", "neb_electronic_states": "The barrier may be based on energies from two different electronic states.", "barrier_in_doubt": "The path is highest at an end point, so it has no barrier, to the accuracy of force_tolerance.", "neb_end_point": "The last end point is roughly 0.004 eV above its minimum, with a residual force of 0.0421 eV/Å, so the barrier from this end point is underestimated."}, "run_times": ["a first look at one charge, with several r²SCAN relaxations side by side, in our DFT code (65 atoms): 7,377 s on 16 vCPUs (AMD EPYC).", "a stretch of the search, which is many r²SCAN relaxations and elastic bands, in our DFT code, 7 runs (65 to 129 atoms): 4,159 to 8,739 s each on 32 vCPUs (AMD EPYC).", "r²SCAN single point, in our DFT code, 4 runs (65 atoms): 181 to 546 s each on 16 vCPUs (AMD EPYC).", "r²SCAN single point, at the higher cutoff and on the finer mesh, in our DFT code, 5 runs (129 atoms): 572 to 1,152 s each on 16 vCPUs (AMD EPYC).", "r²SCAN single point, at the higher cutoff and on the finer mesh, in our DFT code, 5 runs (129 atoms): 588 to 1,248 s each on 32 vCPUs (AMD EPYC).", "relaxations in r²SCAN and then in HSE06, in our DFT code, 5 runs (65 atoms): 719 to 2,501 s each on 32 vCPUs (AMD EPYC, Intel Xeon).", "elastic bands in r²SCAN and then in HSE06, with their ends' relaxations, in our DFT code, 2 runs (65 atoms): 5,165 to 7,597 s each on 32 vCPUs (Intel Xeon)."]}